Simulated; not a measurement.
{"reaction": "[MoO₄]²⁻ + C₆H₆O₃ ⇌ [MoO₃(C₆H₅O₃)(OH)]²⁻", "what": "Exchange of hydroxide, oxide or water for C₆H₆O₃, to give Mo(VI) with 1 × maltolate, at a net charge of −2", "ligand": {"name": "maltolate", "as_a_neutral_molecule": "C₆H₆O₃", "SMILES_without_its_movable_protons,_and_with_its_donors_numbered": "Cc1occc(=[O:1])c1[O-:2]"}, "about": "An equilibrium in water at 25 °C and infinite dilution, of the sort that decides what wet etches, cleans and polishes dissolve and keep in solution. A complex here has one central atom, and is given in its lowest form found, with whatever number of bound waters that has. Ions and ligands are crossed to fill series, so many of these species would really precipitate, polymerise or react further, or form too slowly to be seen, and none of that is considered.", "series": ["Exchange of hydroxide, oxide or water for C₆H₆O₃, to give M(VI) with 1 × maltolate, at a net charge of −2", "Exchange of hydroxide, oxide or water for L, with a charge of 0, to give Mo(VI) with 1 × L, at a net charge of −2", "Exchange of hydroxide, oxide or water for C₆H₆O₃, to give Mo(VI) with n × maltolate, at a net charge of −2", "Exchange of hydroxide, oxide or water for C₆H₆O₃, to give Mo(VI) with 1 × maltolate, at a net charge of q"], "method": {"solvent": "There are two models of the water, both inside a continuum. The fuller one gives each solute 12 explicit outer waters, beyond any that are bound to its centre. The other has no outer waters. The continuum has no hydrogen bonds, and hydrates small or highly charged ions too weakly, so without outer waters a reaction that neutralises charge is often too favourable by many powers of ten.", "structures": "The learned potential OrbMol-v2, with a cheap continuum and corrections from DFT, searched the number of bound waters, the donors, the protons' places, the shape and the conformation. The lowest forms were then relaxed in B3LYP-D4 by PySCF, in C-PCM water with SMD's radii, with def2-SVP on H to F, def2-TZVP on heavier atoms (less the main groups' f functions), and diffuse functions on N, chalcogens and halogens. They were ranked by their free energy in ωB97M-V, the main method, less 8 kJ/mol for each bound water, which is our estimate of its gain from outer waters. The lowest was given outer waters, as were any close second and any likely form with one or two more bound waters, which may last only among outer ones. The lowest of those was then taken, by that method and the potential's vibrations, or by DFT's own where those were in doubt. It's used in every method. The model with no outer waters uses the form from which that cluster was begun, which needn't be its own lowest. Except under its clusters, a species is described below as it is with no outer waters.", "outer_waters": "The learned potential searched about 250 arrangements of the outer waters on that form, and B3LYP-D4 relaxed the whole of the likeliest cluster in which the solute keeps its protons and ligands. Its vibrations are from one-sided differences of DFT's forces, less the potential's estimate of their anharmonic error. A solute X has the chemical potential of X(H₂O)₁₂, less that of (H₂O)₁₂ at a twelfth of the liquid's concentration. One minimum so stands for the liquid's many arrangements. Bound waters may come off as it relaxes, which leaves more than 12 outer ones, and those further ones are subtracted at water's own chemical potential. The solute's conformation isn't searched again among the waters, so it may keep an inner hydrogen bond that they would really open. A free ligand, or an ion with only water's ligands, usually has the mean of two or three independent searches. Any CCSD(T) value with outer waters is ωB97M-V's, plus what CCSD(T) changes in the reaction without them, in which each proton is for this counted as H₃O⁺ less H₂O. There is none if a species has another form among the waters.", "free_energies": "All methods share the terms for nuclear motion: a rigid rotor with B3LYP-D4's unscaled harmonic vibrations, from differences of its forces, with Grimme's free-rotor entropy for modes under about 100 cm⁻¹. Small imaginary wavenumbers, which waters' nearly free turns often give, count as real. The terms include the spin's multiplicity and the symmetry number, which for a complex and its clusters is that of its donors on the nearest ideal polyhedron, halved if it's chiral and its ligand isn't. A linear complex has the whole molecule's, if that is larger. Other forms, conformers and orbital degeneracy aren't counted. Solutes are at 1 mol/L, and water is the pure liquid.", "stand_ins": "So it searched again, with a closed-shell element standing in for the centre, for the forms and outer waters of [MoO₄]²⁻, and for the forms and outer waters of [MoO₃(C₆H₅O₃)(OH)]²⁻. DFT relaxed both results with the real element, and the second was taken if it was clearly lower or a new form.", "energies": "Final energies are single points by PySCF, in the def2-TZVPD basis with density fitting, in SMD's continuum of water at 25 °C, with SMD18's radii for Br and I and at least 2 Å for each metal. Elements past Kr have def2's scalar-relativistic core potentials, and there is no other relativity, no spin–orbit coupling and no counterpoise correction. The second continuum is C-PCM, with 1.2 times the van der Waals radii (1.32 Å for H, and at least 2.4 Å for metals) and no surface tensions. The values in a vacuum are on the same structures. There most ions with two or more negative charges don't bind their last electrons, which only the basis holds in. CCSD(T) is a composite estimate of its basis limit in a vacuum, with ωB97M-V's solvation energy added: Hartree–Fock in quadruple zeta, MP2's correlation extrapolated from triple and quadruple zeta (both by PySCF), and Psi4's DLPNO-CCSD(T) less its local MP2 in triple zeta, with its normal cut-offs, but for a tight one on pairs and looser ones on triples. The bases are jun-cc-pV(n+d)Z for H, B to F and Al to Cl, cc-pwCVnZ for the d block, and aug-cc-pwCVnZ less its highest diffuse shell for the heavier p block, with core potentials from Cu on. The d block's outer cores and the heavier p block's d shells are correlated, and other cores are frozen. On 14 small reactions of ours, the local approximation was 0.014 eV (0.6% of their mean size) from canonical CCSD(T) on average, and at most 0.04 eV (3%), and bound every complex a little too weakly. The local approximation can err more for a metal's oxo ions than for other species. On seven such reactions it was within 0.04 eV of canonical CCSD(T) for four, and off by 1.0, 2.2 and 2.3 powers of ten for the rest, the last being for HMnO₄'s pKa with no outer waters, which it puts at −2.0 against the canonical −4.3 (about 50% off).", "water": "With outer waters, a water molecule's chemical potential is the step from (H₂O)₁₂ to (H₂O)₁₃, by the means of about 16 searches of each. Without them, it's that of one molecule in the continuum, at 55.34 mol/L.", "properties": "Charges, spins and Wiberg's bond orders are of ωB97M-V's orbitals in SMD, in intrinsic atomic orbitals that are built on the free atoms' Hartree–Fock orbitals. The frontier levels are that calculation's too, where the lowest empty one is often a diffuse state, and the dipole is about the centre of mass.", "tests": "Of 464 species that were searched again with twice the starts, 13 came out over 14 kJ/mol lower with outer waters, which is 2.5 powers of ten in a constant, and 13 as much higher. The largest fall was 25 kJ/mol. Of 925 searches of outer waters on ions that had several, 1 ended over 25 kJ/mol above their middle one, or the lower of two. Such a stray is left out, but wouldn't be noticed in a complex with a ligand, which nearly always has only one. In 189 reactions with no outer waters, ωB97M-V/def2-QZVPPD was 2.9 kJ/mol from the main method on average (4.2% of their free energies' mean size). In 189 reactions with no outer waters, ωB97M-V by Psi4 was 0.9 kJ/mol from the main method on average (1.3% of their free energies' mean size).", "runs": "The runs below include those on rival forms, whose warnings needn't apply to the forms that are used."}, "results": [{"model": "with 12 outer waters", "equation": "[MoO₄]²⁻ + C₆H₆O₃ ⇌ [MoO₃(C₆H₅O₃)(OH)]²⁻", "known_error": "We found too few measured constants of this sort to check it. As a rough guide, this is the check of our binding constants. Against 553 binding constants that were measured, or follow from measured constants, ωB97M-V's values with 12 outer waters were 2.5 powers of ten off on average (50% of their mean size), with a mean error of +1.8.", "scatter": "Independent searches of one solute's outer waters scatter by about 6 kJ/mol, which here is a standard deviation of about 1.3 in the value.", "log₁₀ K of exchange": {"ωB97M-V": -1.4, "PBE0-D3(BJ)": -3.6, "r²SCAN-D4": 0.3, "CCSD(T)": 1.2}, "agreement": "The 4 methods differ in sign, and span 4.8, or 343% of ωB97M-V's value. They share the structures and the model of the water, whose errors aren't in that spread."}, {"model": "with no outer waters", "equation": "[MoO₄]²⁻ + C₆H₆O₃ ⇌ [MoO₃(C₆H₅O₃)(OH)]²⁻", "known_error": "We found too few measured constants of this sort to check it. As a rough guide, this is the check of our binding constants. Against 553 binding constants that were measured, or follow from measured constants, ωB97M-V's values with no outer waters were 9.3 powers of ten off on average (185% of their mean size), with a mean error of +9.3.", "log₁₀ K of exchange": {"ωB97M-V": -6.5, "PBE0-D3(BJ)": -7.7, "r²SCAN-D4": -4.6, "LC-ωPBE-D3(BJ)": -7.3, "CCSD(T)": -3.8}, "agreement": "The 5 methods agree in sign, and span 3.9, or 60% of ωB97M-V's value. They share the structures and the model of the water, whose errors aren't in that spread.", "in_another_continuum": {"ωB97M-V in C-PCM": -6.6}}], "free_energy's_parts_kJ_per_mol": {"ωB97M-V energy in a vacuum": -32.4, "ωB97M-V SMD solvation": 27.6, "B3LYP-D4 nuclear motion, with spin and symmetry": 41.8, "total with no outer waters": 37.0, "ωB97M-V change to the model with outer waters": -28.8, "total with 12 outer waters": 8.2}, "species": [{"species": "[MoO₄]²⁻", "spin": "singlet", "coordination_number": 4, "shape": "tetrahedral", "bonds_to_the_centre": [{"donor": "O", "B3LYP-D4_lengths_Å": [1.773, 1.773, 1.773, 1.774], "ωB97M-V_bond_orders": [1.31, 1.31, 1.31, 1.31]}], "ωB97M-V_charges_e": {"Mo": 1.81, "O, on average": -0.95}, "ωB97M-V_levels_eV": {"highest filled": -9.638, "lowest empty": 1.028}, "ωB97M-V_dipole_D": 0.01, "ωB97M-V_SMD_solvation_energy_kJ_per_mol": -935.3, "CCSD_T1_diagnostic": 0.0265, "B3LYP-D4_zero_point_energy_kJ_per_mol": 28.4, "B3LYP-D4_symmetric_stretch_of_the_bonds_to_the_centre_cm⁻¹": 895, "symmetry_number": 12, "searched": {"relaxations by the learned potential": 528, "constitutions ranked by DFT": 19, "forms that DFT began to relax": 13}, "its_clusters_with_outer_waters": [{"hydrogen_bonds_given_to_the_outer_waters": 0, "hydrogen_bonds_taken_from_them": 9, "ωB97M-V_charge_on_them_e": -0.6, "B3LYP-D4_bonds_to_the_centre_Å": {"O": [1.754, 1.773, 1.779, 1.782]}, "ωB97M-V_chemical_potential_less_that_with_no_outer_waters_kJ_per_mol": -24.2}, {"hydrogen_bonds_given_to_the_outer_waters": 0, "hydrogen_bonds_taken_from_them": 8, "ωB97M-V_charge_on_them_e": -0.53, "B3LYP-D4_bonds_to_the_centre_Å": {"O": [1.768, 1.772, 1.774, 1.775]}, "ωB97M-V_chemical_potential_less_that_with_no_outer_waters_kJ_per_mol": -25.8}, {"hydrogen_bonds_given_to_the_outer_waters": 0, "hydrogen_bonds_taken_from_them": 9, "ωB97M-V_charge_on_them_e": -0.59, "B3LYP-D4_bonds_to_the_centre_Å": {"O": [1.753, 1.766, 1.784, 1.785]}, "ωB97M-V_chemical_potential_less_that_with_no_outer_waters_kJ_per_mol": -27.0}]}, {"species": "C₆H₆O₃", "spin": "singlet", "the_ligands'_movable_protons_are_on": {"phenolic O": 1}, "most_positive_proton": {"on": "O", "ωB97M-V_charge_e": 0.414, "B3LYP-D4_bond_length_Å": 0.978}, "ωB97M-V_most_negative_donor's_charge_e": -0.65, "ωB97M-V_levels_eV": {"highest filled": -8.84, "lowest empty": 0.68}, "ωB97M-V_dipole_D": 6.13, "ωB97M-V_SMD_solvation_energy_kJ_per_mol": -30.5, "CCSD_T1_diagnostic": 0.0155, "B3LYP-D4_zero_point_energy_kJ_per_mol": 293.5, "symmetry_number": 1, "searched": {"relaxations by the learned potential": 132, "constitutions ranked by DFT": 2, "forms that DFT began to relax": 2}, "its_clusters_with_outer_waters": [{"hydrogen_bonds_given_to_the_outer_waters": 1, "hydrogen_bonds_taken_from_them": 3, "ωB97M-V_charge_on_them_e": -0.08, "ωB97M-V_chemical_potential_less_that_with_no_outer_waters_kJ_per_mol": 12.6}, {"hydrogen_bonds_given_to_the_outer_waters": 1, "hydrogen_bonds_taken_from_them": 4, "ωB97M-V_charge_on_them_e": -0.12, "ωB97M-V_chemical_potential_less_that_with_no_outer_waters_kJ_per_mol": 14.4}, {"hydrogen_bonds_given_to_the_outer_waters": 1, "hydrogen_bonds_taken_from_them": 3, "ωB97M-V_charge_on_them_e": -0.07, "ωB97M-V_chemical_potential_less_that_with_no_outer_waters_kJ_per_mol": 21.1}]}, {"species": "[MoO₃(C₆H₅O₃)(OH)]²⁻", "spin": "singlet", "coordination_number": 6, "shape": "distorted octahedral", "opposite_each_other": ["O and OH", "O and carbonyl O of C₆H₅O₃", "O and phenolic O of C₆H₅O₃"], "bonds_to_the_centre": [{"donor": "phenolic O of C₆H₅O₃", "B3LYP-D4_lengths_Å": [2.211], "ωB97M-V_bond_orders": [0.3]}, {"donor": "carbonyl O of C₆H₅O₃", "B3LYP-D4_lengths_Å": [2.408], "ωB97M-V_bond_orders": [0.18]}, {"donor": "O", "B3LYP-D4_lengths_Å": [1.751, 1.754, 1.77], "ωB97M-V_bond_orders": [1.47, 1.46, 1.4]}, {"donor": "OH", "B3LYP-D4_lengths_Å": [2.094], "ωB97M-V_bond_orders": [0.46]}], "ωB97M-V_charges_e": {"Mo": 1.8, "C₆H₅O₃": -0.62, "OH": -0.65, "O, on average": -0.84}, "most_positive_proton": {"on": "O", "ωB97M-V_charge_e": 0.364, "B3LYP-D4_bond_length_Å": 0.967}, "ωB97M-V_levels_eV": {"highest filled": -7.941, "lowest empty": 0.762}, "ωB97M-V_dipole_D": 23.16, "ωB97M-V_SMD_solvation_energy_kJ_per_mol": -938.2, "CCSD_T1_diagnostic": 0.023, "B3LYP-D4_zero_point_energy_kJ_per_mol": 323.2, "symmetry_number": 0.5, "searched": {"relaxations by the learned potential": 352, "constitutions ranked by DFT": 42, "forms that DFT began to relax": 18}, "other_forms": [{"form": "[MoO₃(C₆H₅O₃)(OH)(H₂O)]²⁻", "spin": "singlet", "shape": "octahedral", "donors": {"phenolic O of C₆H₅O₃": 1, "OH": 1, "O": 3, "H₂O": 1}, "free_energy_above_it_with_no_outer_waters_kJ_per_mol": {"ωB97M-V": 17.3, "PBE0-D3(BJ)": 17.0, "r²SCAN-D4": 17.7, "LC-ωPBE-D3(BJ)": 19.8}}], "B3LYP-D4_harmonic_wavenumbers_cm⁻¹": "38 49 71 104 124 159 183 214 230 246 253 308 327 336 342 348 366 430 454 514 528 537 545 602 712 727 763 776 802 837 863 894 931 958 1032 1067 1102 1216 1274 1307 1368 1410 1415 1422 1490 1546 1617 1637 3026 3094 3163 3220 3245 3816", "B3LYP-D4_atoms_Å": "Mo 0.000 0.000 0.000; C 2.398 2.554 3.833; C 1.286 3.005 2.956; O 0.899 4.289 3.193; C -0.088 4.867 2.507; C -0.768 4.212 1.527; C -0.422 2.861 1.214; O -0.997 2.169 0.321; C 0.658 2.251 1.982; O 0.974 1.005 1.711; H 3.266 3.227 3.738; H 2.705 1.537 3.561; H 2.088 2.558 4.892; H -0.271 5.895 2.821; H -1.570 4.717 0.987; O -1.340 -0.325 1.576; O -1.310 -0.386 -1.101; O 1.084 0.971 -1.007; O 0.902 -1.481 0.241; H -0.955 -0.041 2.416", "forms_compared_with_outer_waters": {"about": "Each is from its own search, and as DFT left it. Their free energies are by ωB97M-V and the learned potential's vibrations, and are unsure by about 10 kJ/mol. ", "forms": [{"form": "[MoO₃(C₆H₅O₃)(OH)]²⁻", "spin": "singlet", "shape": "octahedral", "donors": {"carbonyl O of C₆H₅O₃": 1, "phenolic O of C₆H₅O₃": 1, "OH": 1, "O": 3}, "free_energy_kJ_per_mol": 0}, {"form": "[MoO₃(C₆H₅O₃)(OH)(H₂O)]²⁻", "spin": "singlet", "shape": "octahedral", "donors": {"phenolic O of C₆H₅O₃": 1, "OH": 1, "O": 3, "H₂O": 1}, "free_energy_kJ_per_mol": 26}]}, "its_clusters_with_outer_waters": [{"hydrogen_bonds_given_to_the_outer_waters": 1, "hydrogen_bonds_taken_from_them": 8, "ωB97M-V_charge_on_them_e": -0.57, "B3LYP-D4_bonds_to_the_centre_Å": {"phenolic O of C₆H₅O₃": [2.153], "carbonyl O of C₆H₅O₃": [2.311], "O": [1.755, 1.758, 1.777], "OH": [2.118]}, "ωB97M-V_chemical_potential_less_that_with_no_outer_waters_kJ_per_mol": -38.5}], "the_first_cluster's_B3LYP-D4_atoms_Å": "Mo 0.000 0.000 0.000; C 2.281 2.368 3.967; C 1.041 2.725 3.231; O 0.439 3.856 3.689; C -0.680 4.335 3.146; C -1.296 3.727 2.095; C -0.725 2.536 1.558; O -1.207 1.884 0.581; C 0.495 2.035 2.167; O 1.010 0.941 1.652; H 3.042 3.158 3.852; H 2.689 1.425 3.585; H 2.074 2.258 5.044; H -1.026 5.245 3.637; H -2.210 4.147 1.674; O -1.118 -0.664 1.672; O -1.381 -0.439 -0.995; O 0.893 1.129 -1.042; O 1.052 -1.404 0.045; H -0.560 -0.711 2.467; O -2.542 -2.933 -1.283; H -2.097 -2.054 -1.252; H -3.494 -2.714 -1.156; O 3.720 -0.944 0.607; H 3.765 -0.007 0.309; H 2.792 -1.196 0.393; O -3.980 0.447 -0.562; H -3.930 0.457 0.424; H -3.066 0.184 -0.818; O 3.597 -1.157 3.389; H 3.658 -1.051 2.412; H 2.640 -1.281 3.563; O 0.710 -3.510 1.776; H 0.913 -2.814 1.106; H -0.266 -3.599 1.699; O -2.062 -3.130 1.460; H -2.203 -3.220 0.488; H -1.722 -2.187 1.549; O -3.607 0.165 2.178; H -4.071 -0.689 2.288; H -2.654 -0.101 2.031; O -5.151 -2.069 -0.655; H -5.112 -2.296 0.299; H -4.819 -1.138 -0.683; O 3.471 1.683 -0.332; H 3.956 1.864 -1.150; H 2.538 1.514 -0.620; O 0.818 -1.610 3.766; H 0.765 -2.371 3.133; H 0.565 -1.977 4.625; O 0.790 3.863 -1.225; H 1.613 4.141 -0.797; H 0.798 2.878 -1.149; O -4.630 -2.508 2.081; H -5.045 -3.095 2.730; H -3.706 -2.851 1.946"}], "run_times": ["a search by a learned potential (OrbMol-v2, with a cheap continuum), with single points by B3LYP-D4 in C-PCM water in PySCF, 3 runs (3 to 15 atoms): 18 to 154 s each on 8 vCPUs (AMD EPYC).", "relaxation of the likeliest forms by B3LYP-D4 in C-PCM water, in PySCF, 4 runs (3 to 15 atoms): 17 to 198 s each on 4 vCPUs (AMD EPYC, Intel Xeon).", "a search by a learned potential (OrbMol-v2, with a cheap continuum), with single points and forces by B3LYP-D4 in C-PCM water in PySCF, 2 runs (14 to 26 atoms): 142 to 1,111 s each on 8 vCPUs (AMD EPYC).", "relaxation of the likeliest forms by B3LYP-D4 in C-PCM water, in PySCF, 3 runs (11 to 23 atoms): 102 to 831 s each on 8 vCPUs (AMD EPYC).", "a search by a learned potential (OrbMol-v2, with a cheap continuum and a closed-shell stand-in for the centre), with single points by B3LYP-D4 in C-PCM water in PySCF (11 atoms): 65 s on 8 vCPUs (AMD EPYC).", "a search by a learned potential (OrbMol-v2, with a cheap continuum and a closed-shell stand-in for the centre), with single points and forces by B3LYP-D4 in C-PCM water in PySCF, 2 runs (14 to 26 atoms): 167 to 1,280 s each on 8 vCPUs (AMD EPYC).", "vibrations by B3LYP-D4 in C-PCM water, in PySCF, 2 runs (3 to 5 atoms): 5 to 63 s each on 4 vCPUs (AMD EPYC).", "def2-TZVPD single points in PySCF, in four functionals in SMD water, and in ωB97M-V also in C-PCM and a vacuum, 5 runs (3 to 20 atoms): 11 to 2,138 s each on 4 vCPUs (AMD EPYC, Intel Xeon).", "a search for forms with more bound waters by a learned potential (OrbMol-v2, with a cheap continuum), with single points by B3LYP-D4 in C-PCM water in PySCF, 2 runs (11 to 26 atoms): 34 to 109 s each on 8 vCPUs (AMD EPYC).", "a search of outer waters by a learned potential (OrbMol-v2, with a cheap continuum), 8 runs (41 to 59 atoms): 520 to 1,062 s each on 32 vCPUs (AMD EPYC, Intel Xeon).", "relaxation with outer waters by B3LYP-D4 in C-PCM water, in PySCF, 11 runs (41 to 56 atoms): 577 to 3,645 s each on 16 vCPUs (AMD EPYC, Intel Xeon).", "a search of outer waters by a learned potential (OrbMol-v2, with a cheap continuum), with a closed-shell stand-in for the centre, 5 runs (41 to 59 atoms): 423 to 1,920 s each on 32 vCPUs (AMD EPYC, Intel Xeon).", "vibrations with outer waters by B3LYP-D4 in C-PCM water, in PySCF, 12 runs (41 to 56 atoms): 1,224 to 3,179 s each on 32 vCPUs (AMD EPYC, Intel Xeon).", "def2-TZVPD single points in PySCF, in three functionals in SMD water, 6 runs (41 to 51 atoms): 561 to 1,669 s each on 16 vCPUs (AMD EPYC, Intel Xeon).", "vibrations by B3LYP-D4 in C-PCM water, in PySCF, 3 runs (15 to 23 atoms): 159 to 878 s each on 16 vCPUs (AMD EPYC, Intel Xeon).", "relaxation of the likeliest forms by B3LYP-D4 in C-PCM water, in PySCF (26 atoms): 611 s on 16 vCPUs (AMD EPYC).", "def2-TZVPD single points in PySCF, in four functionals in SMD water, and in ωB97M-V also in C-PCM and a vacuum (23 atoms): 892 s on 8 vCPUs (Intel Xeon).", "def2-TZVPD single points in PySCF, in three functionals in SMD water, 2 runs (56 to 59 atoms): 1,389 to 1,568 s each on 32 vCPUs (AMD EPYC).", "relaxation with outer waters by B3LYP-D4 in C-PCM water, in PySCF, 2 runs (59 atoms): 709 to 1,713 s each on 32 vCPUs (AMD EPYC)."]}